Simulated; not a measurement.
{"formula": "TiCoSn", "space_group": "F-43m", "property": "relaxed structure and ground state", "method": {"name": "rVV10", "program": "VASP 6.6.1", "in_general": "The crystal is relaxed with density functional theory in VASP, a plane-wave PAW code, using rVV10, a nonlocal van der Waals functional, with spin. DFT starts from a learned potential's guess (PET-MAD or PET-OMat) where that lies near the starting structure, and from the starting structure too where the guess goes far. A few collinear magnetic orders are tried wherever a moment survives, and the relaxation keeps the starting symmetry unless such an order lowers it. All this is at 0 K, for perfectly ordered crystals, without zero-point energy, spin–orbit coupling or a Hubbard U. VASP gives the energies, forces and stresses, and our own optimiser moves the atoms and the cell, with the stress corrected for the finite cutoff.", "caveats": ["This functional's exchange is a GGA's, which makes a magnetic insulator's gap far too narrow, or closes it. In our test rev-vdW-DF2 gave NiCl₂ 1.0 eV, where HSE06 gave 4.2."]}, "notes": ["This functional's exchange is a GGA's, which makes a magnetic insulator's gap far too narrow, or closes it. In our test rev-vdW-DF2 gave NiCl₂ 1.0 eV, where HSE06 gave 4.2."], "caution": "Some of these results are doubtful; see the notes after them.", "values": {"volume_Å3_per_atom": 17.87, "density_g_per_cm3": 6.98, "formation_energy_eV_per_atom": -0.272, "band_gap_eV": 0.0, "magnetic_order": "ferromagnetic", "net_spin_moment_μB_per_formula_unit": 0.78, "largest_atomic_spin_moment_μB": 0.34}, "structure": {"cell": {"a": 5.986}, "sites": [["Ti", "4a", 0, 0, 0], ["Co", "4c", 0.25, 0.25, 0.25], ["Sn", "4b", 0.5, 0.5, 0.5]], "relaxed_in": "rVV10", "starting_structure": "a calculated one from the Materials Project", "before_relaxation": {"space_group": "F-43m", "cell": {"a": 5.951}, "sites": [["Ti", "4a", 0, 0, 0], ["Co", "4c", 0.25, 0.25, 0.25], ["Sn", "4b", 0.5, 0.5, 0.5]]}}, "notes_on_the_results": {"notes": ["Relaxed TiCoSn: space group F-43m, 3 atoms in the primitive cell, 17.87 Å³ per atom, 6.98 g/cm³", "Neighbours: Ti has 4 Co at 2.59 Å and 6 Sn at 2.99 Å. Co has 4 Sn at 2.59 Å and 4 Ti at 2.59 Å. Sn has 4 Co at 2.59 Å and 6 Ti at 2.99 Å.", "Formation energy: −0.272 eV per atom, from hcp Ti (space group P6_3/mmc), ferromagnetic hcp Co (space group P6_3/mmc) and grey Sn (space group Fd-3m).", "Magnetism: ferromagnetic, with a net moment of 0.78 μB per formula unit (μ₀M = 0.171 T). The moments within atomic spheres, whose radii are about 0.4 of each atom's shortest bond and so grow with it, are Ti 0.24, Co 0.34 μB. DFT often gives a metal weak moments that the real one lacks, so these may not be real.", "This is the lowest state found from five collinear starts. On the structure relaxed from parallel spins, rougher runs with fewer k-points give the states these energies in meV per Ti or Co atom: parallel, −4.7; no moments, 0. With each relaxed and with the full k-points, the best other state lies 5.2 meV per Ti or Co atom higher.", "Band gap (rVV10): none, so it is a metal. The density of states at the Fermi level, averaged over about 0.1 eV, is 1.67 per eV per atom. Its spin polarisation is 43%, in favour of the minority spin. It isn't a half-metal: the majority spin has a gap of 0.80 eV, but the Fermi level lies 0.12 eV below it."]}, "run_times": {"this_calculation": ["The learned potential PET-OMat, first guess at the structure, which DFT may not use (3 atoms): 9 s on 4 vCPUs (AMD EPYC).", "VASP, rVV10 single point, 19 runs (light settings): from 16 s (3 atoms, 432 k-points) to 5.4 min (6 atoms, 216 k-points, spin-polarised) on 16 vCPUs, summing to 32 min.", "The learned potential PET-OMat, finite-difference Hessian to precondition DFT's relaxation, 9 runs (3 atoms): 8 to 12 s each on 4 vCPUs (AMD EPYC), summing to 87 s.", "VASP, rVV10 relaxation, 11 runs (3 atoms): from 1.8 min (2,000 k-points, 3 steps) to 12 min (2,000 k-points, spin-polarised, 3 steps) on 16 vCPUs, summing to 53 min.", "VASP, rVV10 single point with band energies (3 atoms, 2,000 k-points, bands at 108 k-points, spin-polarised): 1.8 min on 16 vCPUs (AMD EPYC).", "Together these used 23 vCPU-hours."]}}